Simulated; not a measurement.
{"formula": "RbGaCr2O8", "space_group": "C2/m", "property": "point defect", "of": {"defect": "interstitial O"}, "method": {"name": "DD-RSH-CAM supercell at one k-point, with the atoms held where r²SCAN left them after a search in PBEsol, and corrected for its size", "program": "VASP 6.6.1, with our DFT code for the band gap and the permittivities, and pydefect 0.10.1 for the correction"}, "notes": ["Charges from +4 to −2 were calculated, in a supercell of 48 atoms whose images lie 9.7 Å apart. There, at one mean-value k-point, away from Γ, VASP relaxed 26 defect structures with PBEsol, and then, with r²SCAN, the best at each charge that the defect held. A relaxation stops, often at its first step in the second functional, once it is predicted to gain under 4 meV more in the first or 8 meV in the second, and that gain is counted. One that runs out of steps may have up to 50 meV left. The size correction (after Kumagai and Oba) uses a static permittivity of 5.4 to 9.1 by axis.", "Each charge's spin was chosen at a k-point that splits degenerate levels, and in PBEsol unless another came close there, so a higher one may be the true one. Only its likeliest places were calculated, so a lower one may have been missed. Only the nearest neighbours are listed, so longer bonds may be left out.", "The remaining notes are on the crystal's structure and ground state.", "In a chromate or an alkali metal's vanadate, the gap in r²SCAN can be too wide, as four were by 15 to 23% in our tests."], "caution": "Some of these results are doubtful; see the notes after them.", "structure": {"cell": {"a": 8.59, "b": 5.442, "c": 8.035, "beta": 95.94}, "sites": [["Rb", "2a", 0, 0, 0], ["Ga", "2c", 0, 0, 0.5], ["Cr", "4i", 0.3771, 0, 0.695], ["O", "4i", 0.2278, 0, 0.5518], ["O", "4i", 0.3231, 0, 0.8794], ["O", "8j", 0.0159, 0.2491, 0.327]], "relaxed_in": "r²SCAN", "starting_structure": "a calculated one from the Materials Cloud three-dimensional crystals database, as copied in the data set Massive Atomic Diversity"}, "values": {"host_band_gap_eV": 5.86, "stable_charges": null, "transition_levels": [{"charges": "+3/+1", "above_valence_band_eV": null, "below_conduction_band_eV": null}, {"charges": "+1/0", "above_valence_band_eV": null, "below_conduction_band_eV": null}, {"charges": "0/-1", "above_valence_band_eV": null, "below_conduction_band_eV": null}]}, "ground_state": {"method": "r²SCAN", "program": "our DFT code", "energy_above_hull_meV_per_atom": 0, "magnetic_order": "none"}, "notes_on_the_results": {"notes": ["VASP then ran DD-RSH-CAM on seven of the defect's structures and on the perfect cell, with the atoms held. Those are the states that were stable in r²SCAN or might become so, and the hybrid hasn't tested any other charge. The valence-band top is the perfect cell's highest level, moved by r²SCAN's step from its k-point to the true top, and the gap of 5.9 eV is DD-RSH-CAM's by our DFT code. DD-RSH-CAM's share of exact exchange falls from 100% at short range to 31% at long range, which is the inverse of the crystal's electronic permittivity, and is half way between at 0.4 Å. Where a band edge is made of d levels whose shell isn't full, DD-RSH-CAM's gap can be far too wide: by 1 to 3 eV in the monoxides from MnO to NiO (Liu et al., 2020, J. Phys.: Condens. Matter 32, 015502). In our tests it is 0.7 eV too wide in TiO₂, whose shell is empty, and in LiCoO₂, whose cobalt has no moment, it is 6.5 eV where HSE06 gives 4.2.", "The study in r²SCAN has these doubts. At a charge of −2, but for the move of the conduction-band bottom to HSE06's, electrons are bound hardly more deeply than in the perfect crystal, if at all, and may lie on the host. So that charge isn't counted. Whether a charge more negative than −1 is stable isn't known, since that turns on an energy that this method can't give. The hybrid ran only on its structures, so a level beside a charge of −2 isn't settled here either.", "At a charge of +2 it was run only without spin, between two states that have spin. So a lower state there may have been missed, and the level that skips it isn't settled.", "As the Fermi level rises through the gap, the defect's charge seems to go from +3 to +1, then 0, then −1. (+3/+1) isn't settled, and came out 1.29 eV above the valence-band top and 4.57 eV below the conduction-band bottom. It takes more than one electron at once (negative U), and there the charge +2 lies 0.62 eV higher. (+1/0) isn't settled, and came out 3.69 eV above the valence-band top and 2.17 eV below the conduction-band bottom. (0/−1) isn't settled, and came out 4.58 eV above the valence-band top and 1.28 eV below the conduction-band bottom.", "Counting from the valence-band top, the study from r²SCAN's energies, in HSE06's gap of 3.8 eV, has (+1/0) at 1.71 eV; (0/−1) at 3.38 eV; (−1/−2) at 3.42 eV. That puts (+1/0) 2.05 eV, (0/−1) 0.39 eV and (−1/−2) 0.34 eV below HSE06's conduction-band bottom. Not all of that study's levels are settled.", "At a charge of −1, with one unpaired electron and 75% of the atoms' spin on one O, it has 1 Cr at 1.61 Å, and one Cr atom has moved 0.7 Å towards it. At a charge of 0, it has 1 O at 1.42 Å and 1 Cr at 1.71 Å, and one O atom has moved 1.2 Å away from it. At a charge of +1, with one unpaired electron and 53% of the atoms' spin on one Cr and one O, it has 1 O at 1.30 Å. At a charge of +3, with one unpaired electron and 43% of the atoms' spin on two Cr, it has 2 O at 1.35 to 1.40 Å, and 2 O atoms have moved 0.8 Å off their sites.", "At a charge of +3, DD-RSH-CAM leaves a force of 5.4 eV/Å, net of any in the perfect cell, on an atom, so that state might gain up to some tenths of an eV by relaxing.", "At a charge of +3 and +1 the host's own atoms have taken moments in the hybrid, which the runs without spin lack. That can make it far too stable, so these levels and energies can't be trusted."], "on_the_method": {"known_error": "This sort of defect wasn't checked systematically, but donors' levels deeper than 0.1 eV were 0.4 eV from measured ones on average, and anion vacancies' 0.2 eV."}}, "run_times": {"this_property": ["Our DFT code, r²SCAN DFPT permittivity and Born charges with their ground state (12 atoms, 96 k-points, further k-points of its own for the field's response): 14 s on 16 vCPUs (AMD EPYC).", "Our DFT code, RPA@r²SCAN dielectric matrix at one q-point with its ground state (12 atoms, 3 k-points, 779 empty bands, 150 eV screening cutoff): 15 s on 16 vCPUs (Intel Xeon).", "Our DFT code, DD-RSH-CAM single point (12 atoms, 63 k-points): 62 s on 16 vCPUs (Intel Xeon).", "Our DFT code, DD-RSH-CAM's screened stand-in single point with band energies (12 atoms, 63 k-points, bands at 5 k-points): 1.7 min on 16 vCPUs (Intel Xeon).", "Our DFT code, r²SCAN single point (12 atoms, 48 k-points): 9 s on 4 vCPUs (Intel Xeon).", "Our DFT code, HSE06 single point with band energies (12 atoms, 63 k-points, bands at 5 k-points): 86 s on 16 vCPUs (AMD EPYC).", "Our DFT code, r²SCAN single point with band energies (12 atoms, 108 k-points, bands at 4 k-points): 12 s on 4 vCPUs (Intel Xeon).", "Our DFT code, r²SCAN DFPT Γ-point phonons, permittivity and Born charges with their ground state (12 atoms, 96 k-points, further k-points of its own for the field's response): 29 s on 16 vCPUs (AMD EPYC).", "pydefect, finite-size charge corrections, 42 runs: 1 to 4 s each on 4 vCPUs (AMD EPYC), summing to 97 s.", "Its runs, timed or not, include those on the perfect crystal, and the semilocal search for the defect's structures."]}}